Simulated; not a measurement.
{"formula": "Hg3GeO4", "space_group": "P1", "property": "refractive index and optical absorption", "method": {"name": "r²SCAN+rVV10 by independent particles, moved to HSE06's gap, without excitons, local fields, phonons or spin–orbit coupling", "program": "dft", "known_error": "In our tests on 54 crystals with direct gaps over 1.2 eV, it missed the refractive index measured below the gap by 3% on average, while Abbe numbers were about a quarter too high, and absorption near the edge was often only half the measured."}, "notes": ["If p, d or f levels of Hg form a band edge, spin–orbit coupling mixes them, which can shrink the spread between polarisations.", "The onsets share the error of HSE06's gap. In our tests on 31 oxides and halides of Zn, Cd, Ga, In, Ge, Sn or Sb, HSE06's gap was nearly always narrower than the measured one, by 0.55 eV on average.", "Coordinates of k are in the reciprocal axes of the conventional cell.", "The remaining notes are on the crystal's structure and ground state.", "The gap in r²SCAN+rVV10 is typically 20 to 30% too narrow, by our tests."], "caution": "The crystal's structure or ground state is in some doubt; see the notes after the results.", "structure": {"cell": {"a": 5.142, "b": 5.495, "c": 5.703, "alpha": 64.01, "beta": 94.89, "gamma": 74.75}, "sites": [["Hg", "1a", 0, 0, 0], ["Hg", "1a", 0.2012, 0.3683, 0.6852], ["Hg", "1a", 0.6118, 0.5048, 0.0826], ["Ge", "1a", 0.5721, 0.8802, 0.4692], ["O", "1a", 0.4316, 0.2568, 0.3432], ["O", "1a", 0.2929, 0.7569, 0.487], ["O", "1a", 0.7838, 0.7375, 0.7938], ["O", "1a", 0.7697, 0.7782, 0.2715]], "relaxed_in": "r²SCAN+rVV10", "starting_structure": "a calculated one from the Alexandria database"}, "values": {"refractive_index_at_long_wavelengths": 2.26, "electronic_permittivity": 5.1, "refractive_index_at_589_nm": 2.39, "refractive_index_at_589_nm_by_polarisation": {"at 48° from a": 2.19, "at 36° from b": 2.26, "another way at 48° from a": 2.7}, "birefringence_at_long_wavelengths": 0.424, "birefringence_at_589_nm": 0.514, "abbe_number": 11, "onset_of_direct_absorption_at_1_per_μm_eV": 3.29, "onset_above_band_gap_eV": 0.5, "onset_of_direct_absorption_at_10_per_μm_eV": 3.52, "direct_absorption_at_589_nm_per_μm": 0, "efficiency_of_an_ideal_solar_cell_0.5_μm_thick_by_direct_absorption_percent": 1.9}, "ground_state": {"method": "r²SCAN+rVV10", "program": "dft", "energy_above_hull_meV_per_atom": 55, "magnetic_order": "none"}, "notes_on_the_results": {"notes": ["Every transition is moved up by 0.73 eV, which makes the least direct gap 3.28 eV, as in HSE06. The band gap in HSE06 is 2.79 eV, and without phonons nothing is absorbed between the two.", "The transition across r²SCAN+rVV10's least direct gap, at the zone-boundary point k = (0.5, 0, 0), is allowed: its Kane energy 2|p|²/m is 1.45 eV, as a mean over polarisations.", "Some polarisation reaches 1 per μm at 3.28 eV, and at 3.47 eV all of them do, a spread of 0.20 eV. The first polarisation lies nearly perpendicular to the bc plane and the last at 14° from b, 87° apart.", "Up to 10 eV, the mean ε₂, smoothed by 0.1 eV, has peaks of 6.0 at 3.8 eV and 5.7 at 5.0 eV.", "Sunlight (AM1.5G) offers 3.2 mA/cm² above the band gap of 2.79 eV, of which a film 500 nm thick on a mirror, with no reflection at its front, absorbs 0.8 by direct transitions. With only the radiative loss of a perfect absorber with that gap, a film's efficiency would be 1.9%. With so indirect a gap a real film also absorbs with a phonon's help, as silicon does, and could be far more efficient.", "The remaining notes are on the crystal's structure and ground state.", "The crystal's relaxation moved far from the starting structure."]}, "run_times": {"this_property": ["HSE06 single point with band energies (8 atoms, 80 k-points, bands at 10 k-points): 26 s on 16 vCPUs (Intel Xeon).", "r²SCAN+rVV10 single point with independent-particle optics (8 atoms, 150 k-points, 77 bands, k·p interpolation between the k-points): 1.8 min on 4 vCPUs (Intel Xeon).", "r²SCAN+rVV10 single point with independent-particle optics (8 atoms, 150 k-points, 1 k-point for the optics, 15 empty bands): 38 s on 4 vCPUs (Intel Xeon).", "Together these used 17 vCPU-minutes."]}}